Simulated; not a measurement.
{"reaction": "MnCp(C2Me2)(CO)2 → MnCp(C2Me2)(CO) + CO", "what": "Loss of CO from (2-butyne)dicarbonyl(cyclopentadienyl)manganese as a neutral molecule, in the gas", "ligands": {"Cp": "cyclopentadienyl", "C2Me2": "2-butyne", "CO": "carbonyl"}, "about": "Each species is calculated as one uncharged molecule in vacuum, in its lowest form found, whatever its form in a real solid, liquid or vapour. Molecules are chosen to fill series, and some have never been made.", "series": ["Loss of CO from MnCp(CO)2Z (Z neutral) as a neutral molecule, in the gas"], "method": {"program": "The DFT code, in Gaussian basis sets, with all electrons and scalar relativity (X2C).", "structures": "Shapes, conformers and spins were searched with the learned potential OrbMol-v2. The lowest few of each spin were then relaxed in PBE0-D3(BJ), which also gave the harmonic vibrations. That used x2c-TZVPPall on C and H, and the energies' basis on other atoms.", "energies": "Single points on those structures, each with a search for lower electronic states, in x2c-TZVPPall (quadruple zeta from K on) with added diffuse functions, and with no counterpoise correction. Open shells are unrestricted, and so is a singlet where that lowers it. Each species has the spin that is lowest in ωB97M-V, which is the main method. ωB97M(2) is a double hybrid. Its second-order term can fail badly for a partly filled d shell, above all in the first row.", "CCSD(T)": "On restricted Hartree–Fock orbitals, in x2c-TZVPPall, plus MP2's change on going to x2c-QZVPPall with added diffuse functions. Hf to Hg instead have cc-pwCVTZ-PP and cc-pwCVQZ-PP, with core potentials. The valence is correlated, with any shells just under it, and the rest is frozen. It isn't extrapolated to a complete basis.", "thermal_terms": "An ideal gas at 1 bar, of rigid rotors with PBE0-D3(BJ)'s unscaled harmonic vibrations. The entropy of modes under about 100 cm⁻¹ is damped by Grimme's formula. Only one conformer counts, so entropies and free energies of floppy molecules are rough. All the methods share these terms, and the spin–orbit shift.", "charges_and_bond_orders": "Intrinsic charges and spin populations come from the DFT code's own form of intrinsic atomic orbitals, and bond orders are Wiberg–Mayer indices in similar orbitals.", "spin_orbit_coupling": "Only degenerate radicals' first-order lowering is counted, from their PBE0 orbitals, or for a free atom from the DFT code's built-in PBE atom."}, "check_against_measurements": "On 25 measured binding enthalpies of neutral ligands (mostly CO on transition metals, and amines and ethers on group 13), ωB97M-V is off by a mean of 13 kJ/mol (12%), and misses the marks that were set beforehand. Its changes between like molecules are 52% off, and 23 of the 27 clear ones have the right sign. The other methods' mean errors are PBE0-D3(BJ) 14% (a miss), r²SCAN-D4 17% (a miss), ωB97M(2) 27% (a miss), CCSD(T) 9.9% on 18. CCSD(T)'s leaves out 2 cases with a free Cu atom or opposed spins, withheld by a rule made after this check showed that such values can be far off.", "check_of_the_search": "Of 139 random reactions that were searched again, with 2.5 times the effort and other random starts, 0 of 263 species and 2 of 32 saddles came out over 4 kJ/mol lower. The largest fall in a barrier was 41 kJ/mol (13%). The reaction enthalpies moved by a mean of 0.1 kJ/mol (0.04%). That leaves out 1 whose repeat hadn't ended.", "doubts": ["Some of these results are doubtful; see the notes after them."], "products_less_reactants": {"enthalpy_at_298_K_kJ_per_mol": {"ωB97M-V": 105.2, "PBE0-D3(BJ)": 117.1, "r²SCAN-D4": 158.6, "ωB97M(2)": 237.4, "CCSD(T)": 141.3}, "agreement": "The 5 values agree on its sign. They span 132 kJ/mol, or 126% of ωB97M-V's.", "its_parts_kJ_per_mol": {"ωB97M-V electronic energy": 114.6, "spin–orbit shift": 0.0, "PBE0-D3(BJ) zero-point energy": -13.7, "heating to 298 K": 4.3}, "PBE0-D3(BJ)_entropy_at_298_K_J_per_mol_K": 184, "ωB97M-V_Gibbs_energy_at_1_bar_kJ_per_mol": {"298 K": 50, "500 K": 13, "700 K": -25}, "D3(BJ)_dispersion's_part_of_PBE0's_value_kJ_per_mol": 15.4}, "the_broken_bond_in_PBE0-D3(BJ)": {"ligand": "CO", "distances_Å": {"Mn–C": 1.762}, "bond_order": 1.04, "relaxed_force_constant_N_per_m": 346, "ligand's_intrinsic_charge_e": -0.12, "ligand's_Bader_charge_e": -0.27, "electronic_energy_to_part_the_unrelaxed_fragments_kJ_per_mol": 198, "their_relaxation_afterwards_kJ_per_mol": {"the rest": -67, "the ligand": -4}}, "ceilings_on_the_rate": {"method": "A rough ceiling, as no path was searched: the equilibrium constant, times the rate at which the two products would rejoin if every collision of hard spheres 5 Å across did so, and at most kT/h. A barrier to rejoining, a change of spin or the need to line up makes the real rate lower, perhaps by powers of ten. It's the forward rate alone, in the high-pressure limit, so a small molecule at a reactor's pressure can be far slower, and a surface far faster. The rates aren't checked against measurements, and an error of 10 kJ/mol changes one 8-fold at 300 °C. The methods share their entropies, whose error can be tenfold too, and isn't in the spread.", "200 °C": {"log10_of_the_rate_per_s": {"ωB97M-V": 7.9, "PBE0-D3(BJ)": 6.6, "r²SCAN-D4": 2.0, "ωB97M(2)": -6.6, "CCSD(T)": 4.0}, "spread_across_methods_in_powers_of_ten": 14.6, "in_ωB97M-V": {"set_by": "the products' parting", "ΔH_kJ_per_mol": 105, "log10_of_the_prefactor_of_exp(−ΔH/RT)_per_s": 19.5}}, "300 °C": {"log10_of_the_rate_per_s": {"ωB97M-V": 9.9, "PBE0-D3(BJ)": 8.9, "r²SCAN-D4": 5.1, "ωB97M(2)": -2.1, "CCSD(T)": 6.7}, "spread_across_methods_in_powers_of_ten": 12.0, "in_ωB97M-V": {"set_by": "the products' parting", "ΔH_kJ_per_mol": 104, "log10_of_the_prefactor_of_exp(−ΔH/RT)_per_s": 19.4}}, "400 °C": {"log10_of_the_rate_per_s": {"ωB97M-V": 11.3, "PBE0-D3(BJ)": 10.4, "r²SCAN-D4": 7.2, "ωB97M(2)": 1.1, "CCSD(T)": 8.5}, "spread_across_methods_in_powers_of_ten": 10.3, "in_ωB97M-V": {"set_by": "the products' parting", "ΔH_kJ_per_mol": 103, "log10_of_the_prefactor_of_exp(−ΔH/RT)_per_s": 19.4}}}, "species": [{"species": "MnCp(C2Me2)(CO)2", "name": "(2-butyne)dicarbonyl(cyclopentadienyl)manganese", "formula": "C11H11MnO2", "spin": "singlet", "spins_tried": ["singlet", "triplet", "quintet"], "starts_relaxed": {"by the learned potential": 44, "by DFT, until clearly higher": 4}, "in_PBE0-D3(BJ)": {"bonds_to_the_centre": [{"ligand": "Cp", "count": 1, "binds": "by 5 of its 5 possible donor atoms", "distances_Å": {"Mn–C": [2.115, 2.128, 2.128, 2.158, 2.158]}, "sum_of_those_bonds'_orders": 1.28, "ligand's_intrinsic_charge_e": -0.3}, {"ligand": "C2Me2", "count": 1, "binds": "by 2 of its 2 possible donor atoms", "distances_Å": {"Mn–C": [2.107, 2.107]}, "sum_of_those_bonds'_orders": 0.79, "ligand's_intrinsic_charge_e": -0.11}, {"ligand": "CO", "count": 2, "distances_Å": {"Mn–C": 1.762}, "bond_order": 1.04, "relaxed_force_constant_N_per_m": 346, "ligand's_intrinsic_charge_e": -0.12}], "angles_degrees": {"C–Mn–C": [89], "C–Mn–C2Me2": [94], "C–Mn–Cp": [124], "C2Me2–Mn–Cp": [123]}, "centre's_charge_e": {"intrinsic": 0.65, "Bader": 0.95}, "dipole_moment_D": 3.02, "highest_filled_level_eV": -5.73, "orbital_gap_eV": 5.43, "zero_point_energy_kJ_per_mol": 498.5, "entropy_at_298_K_J_per_mol_K": 498, "strongest_harmonic_infrared_bands_[cm⁻¹,km/mol]": [[607, 70], [645, 79], [2029, 886], [2075, 900], [3039, 69]], "atoms_Å": "Mn 0.000 0.000 0.000; C -0.882 1.434 1.349; C -0.454 2.102 0.178; C 0.940 1.908 0.050; C 1.382 1.120 1.144; C 0.247 0.828 1.944; H -1.896 1.376 1.710; H -1.084 2.642 -0.510; H 1.561 2.291 -0.745; H 2.395 0.804 1.334; H 0.247 0.243 2.850; C -1.701 0.350 -2.767; C -1.567 -0.156 -1.400; C -1.936 -0.744 -0.368; C -2.861 -1.501 0.478; H -2.698 0.137 -3.162; H -1.538 1.429 -2.806; H -0.963 -0.109 -3.429; H -3.050 -0.981 1.420; H -2.449 -2.480 0.731; H -3.817 -1.650 -0.031; C 0.976 -0.444 -1.398; O 1.632 -0.705 -2.304; C 0.242 -1.617 0.657; O 0.409 -2.656 1.116"}}, {"species": "MnCp(C2Me2)(CO)", "name": "(2-butyne)(carbonyl)(cyclopentadienyl)manganese", "formula": "C10H11MnO", "spin": "triplet", "⟨S²⟩_in_ωB97M-V": 2.098, "spins_tried": ["singlet", "triplet", "quintet"], "electronic_energies_of_other_low_spins_over_this_one_kJ_per_mol": {"broken-symmetry singlet (a mixture of spins, with ⟨S²⟩ = 0.20 in ωB97M-V)": {"ωB97M-V": 11.5, "PBE0-D3(BJ)": 18.6, "r²SCAN-D4": -2.0, "ωB97M(2)": -60.4}}, "starts_relaxed": {"by the learned potential": 102, "by DFT, until clearly higher": 6}, "in_PBE0-D3(BJ)": {"bonds_to_the_centre": [{"ligand": "Cp", "count": 1, "binds": "by 5 of its 5 possible donor atoms", "distances_Å": {"Mn–C": [2.185, 2.193, 2.196, 2.203, 2.259]}, "sum_of_those_bonds'_orders": 1.02, "ligand's_intrinsic_charge_e": -0.46}, {"ligand": "C2Me2", "count": 1, "binds": "by 2 of its 2 possible donor atoms", "distances_Å": {"Mn–C": [1.968, 2.023]}, "sum_of_those_bonds'_orders": 1.02, "ligand's_intrinsic_charge_e": -0.23}, {"ligand": "CO", "count": 1, "distances_Å": {"Mn–C": 1.772}, "bond_order": 1.07, "relaxed_force_constant_N_per_m": 342, "ligand's_intrinsic_charge_e": -0.21}], "angles_degrees": {"C–Mn–C2Me2": [95], "C–Mn–Cp": [123], "C2Me2–Mn–Cp": [142]}, "centre's_charge_e": {"intrinsic": 0.9, "Bader": 1.03}, "centre's_intrinsic_spin_population": 2.34, "dipole_moment_D": 2.42, "highest_filled_level_eV": -5.26, "orbital_gap_eV": 4.39, "zero_point_energy_kJ_per_mol": 471.4, "entropy_at_298_K_J_per_mol_K": 485, "strongest_harmonic_infrared_bands_[cm⁻¹,km/mol]": [[814, 92], [1049, 51], [1996, 56], [2024, 975], [3038, 40]], "atoms_Å": "Mn 0.000 0.000 0.000; C 1.328 1.058 -1.393; C 2.070 0.719 -0.226; C 1.524 1.423 0.869; C 0.392 2.119 0.408; C 0.286 1.917 -1.008; H 1.517 0.688 -2.389; H 2.938 0.079 -0.197; H 1.858 1.363 1.893; H -0.264 2.734 1.004; H -0.464 2.352 -1.649; C 1.854 -2.589 -0.433; C 0.609 -1.868 -0.121; C -0.614 -1.917 0.198; C -1.813 -2.709 0.519; H 1.688 -3.668 -0.478; H 2.267 -2.265 -1.391; H 2.615 -2.393 0.326; H -2.623 -2.502 -0.183; H -1.585 -3.776 0.483; H -2.190 -2.467 1.515; C -1.720 0.166 0.392; O -2.840 0.280 0.648"}}, {"species": "CO", "name": "carbon monoxide", "formula": "CO", "smiles": "[C-]#[O+]", "spin": "singlet"}], "notes_on_the_results": {"doubts": ["ωB97M-V's reaction energy is 36 kJ/mol below CCSD(T)'s 151 (both electronic), so the main value is unsure.", "The reaction energy by ωB97M(2) lies 79 kJ/mol outside the range of ωB97M-V, PBE0-D3(BJ) and r²SCAN-D4. Either side may be wrong, as where one determinant describes a species badly.", "The methods disagree on the spin of MnCp(C2Me2)(CO): the broken-symmetry singlet (a mixture of spins, with ⟨S²⟩ = 0.20 in ωB97M-V) is lower in r²SCAN-D4 and ωB97M(2). Every value is for the triplet."]}, "run_times": ["search over shapes, conformers and spins, with the learned potential OrbMol-v2, 3 runs (2 to 25 atoms): 11 to 743 s each on 4 vCPUs (AMD EPYC, Intel Xeon).", "PBE0-D3(BJ) relaxations and vibrations, in the DFT code (25 atoms): 1,077 s on 16 vCPUs (AMD EPYC).", "single points in four functionals, with PBE0's charges and bond orders, in the DFT code (25 atoms): 623 s on 16 vCPUs (AMD EPYC).", "PBE0-D3(BJ) relaxations and vibrations, in the DFT code (23 atoms): 3,350 s on 8 vCPUs (AMD EPYC).", "single points in four functionals, with PBE0's charges and bond orders, in the DFT code, 2 runs (23 atoms): 659 to 989 s each on 8 vCPUs (AMD EPYC).", "PBE0-D3(BJ) relaxations and vibrations, in the DFT code (2 atoms): 6 s on 4 vCPUs (AMD EPYC).", "single points in four functionals, with PBE0's charges and bond orders, in the DFT code (2 atoms): 9 s on 4 vCPUs (AMD EPYC).", "CCSD(T) in a triple-zeta basis, and MP2 in a quadruple-zeta one, in the DFT code, 2 runs (23 to 25 atoms): 72 to 195 s each on one H200.", "CCSD(T) in a triple-zeta basis, and MP2 in a quadruple-zeta one, in the DFT code (2 atoms): 3 s on 4 vCPUs (AMD EPYC).", "PBE0-D3(BJ) single points of the two unrelaxed fragments, in the DFT code (23 atoms): 37 s on 8 vCPUs (AMD EPYC)."]}